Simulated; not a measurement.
{"formula": "Ca3C3S", "space_group": "Cm", "property": "relaxed structure and formation energy", "method": {"name": "r²SCAN", "program": "dft", "known_error": "On alloys and other crystals with few anions or none in our tests, it missed measured formation enthalpies by 0.05 eV per atom and volumes by 1.5% on average. Its competing phases and elements may have used any of our builds. Put on one zero, their energies agreed within 0.13 meV per atom in nine of ten, but about one magnetic run in fifty ended in another state."}, "notes": ["DFT took every step of the relaxation. No distortion of lower symmetry was looked for, except any that an order of spins or orbitals brings, so the crystal may be unstable against one.", "The hull is built from a list of measured and predicted phases of these elements, in the same method. Most of those were relaxed by a learned potential and then loosely by DFT, which in a few left the potential's cell as it was.", "A label such as Ca1 counts that element's sites, in the structure's order.", "The gap in r²SCAN is typically 20 to 30% too narrow, by our tests."], "caution": "Some of these results are doubtful; see the notes after them.", "structure": {"cell": {"a": 7.279, "b": 3.916, "c": 9.679, "beta": 109.31}, "sites": [["Ca", "2a", 0, 0, 0], ["Ca", "2a", 0.1827, 0, 0.6874], ["Ca", "2a", 0.3779, 0, 0.326], ["C", "2a", 0.5975, 0, 0.8469], ["C", "2a", 0.6749, 0, 0.9917], ["C", "2a", 0.7471, 0, 0.1369], ["S", "2a", 0.7729, 0, 0.5048]], "relaxed_in": "r²SCAN", "before_relaxation": {"source": "a calculated one from the Open Quantum Materials Database", "space_group": "Cm", "cell": {"a": 7.322, "b": 3.916, "c": 9.714, "beta": 109.58}, "sites": [["Ca", "2a", 0, 0, 0], ["Ca", "2a", 0.1782, 0, 0.6876], ["Ca", "2a", 0.3733, 0, 0.3277], ["C", "2a", 0.596, 0, 0.8471], ["C", "2a", 0.676, 0, 0.9925], ["C", "2a", 0.7503, 0, 0.138], ["S", "2a", 0.7676, 0, 0.5049]]}}, "values": {"formation_energy_eV_per_atom": -0.784, "energy_above_hull_meV_per_atom": 119, "cohesive_energy_eV_per_atom": 5.36, "band_gap_eV": 1.42, "gap_is_direct": false, "least_direct_gap_eV": 1.92, "density_g_per_cm3": 2.4, "volume_Å3_per_atom": 18.6, "magnetic_order": "none", "dimensions_of_bonding": 3, "is_polar": true, "nearest_neighbours_Å": {"C–C": 1.33, "Ca–C": 2.34, "Ca–S": 2.82}, "neighbours": {"Ca1": "9 C at 2.34 to 2.81 Å", "Ca2": "3 C (2 at 2.69 and 1 at 2.90 Å) and 3 S (2 at 2.86 and 1 at 2.92 Å) [CaC₃S₃ octahedron, angles 85 to 95°]", "Ca3": "2 C at 2.63 Å and 3 S (1 at 2.82 and 2 at 2.88 Å) [distorted CaC₂S₃ square pyramid]", "C1": "1 C at 1.33 Å and 6 Ca (4 at 2.69, 1 at 2.81 and 1 at 2.90 Å)", "C2": "2 C at 1.33 Å (178° apart) and 3 Ca (1 at 2.34 and 2 at 2.35 Å)", "C3": "1 C at 1.33 Å and 5 Ca (1 at 2.60, 2 at 2.63 and 2 at 2.69 Å)", "S": "6 Ca at 2.82 to 2.92 Å"}, "shortest_distances_of_other_pairs_Å": {"Ca–Ca": 3.43}, "lowest_mixture_of_other_formulas": [{"formula": "Ca2C3", "space_group": "C2/m", "share_of_atoms": 0.714, "formation_energy_eV_per_atom": -0.28, "structure_is_from": "our own calculations"}, {"formula": "CaS", "space_group": "Fm-3m", "share_of_atoms": 0.286, "formation_energy_eV_per_atom": -2.461, "structure_is_from": "the Materials Project"}], "energy_above_that_mixture_meV_per_atom": 119}, "notes_on_the_results": {"notes": ["Through its 9 C, Ca1 shares faces with 6 Ca, edges with 4 Ca, and corners with 7 Ca. Through its 3 C and 3 S, Ca2 shares edges with 12 Ca, and corners with 6 Ca (Ca–C/S–Ca 178 to 180°). Through its 2 C and 3 S, Ca3 shares edges with 6 Ca, and corners with 11 Ca (Ca–C/S–Ca 93 to 179°).", "Started from a learned potential's guess instead, DFT relaxes the crystal into another form, which isn't clearly lower.", "The formation energy is relative to fcc Ca, graphite and orthorhombic S₈.", "Another structure of this formula, one from OQMD in space group Cm too but with its atoms arranged differently, lies 40 meV per atom below the crystal. That structure has a formation energy of −0.824 eV per atom and 17.5 Å³ per atom, and is listed with 7 atoms in its primitive cell. On its own mesh of k-points, that structure's gap is 1.1 eV in r²SCAN.", "No moments survive from a start with parallel spins.", "The band gap is indirect, from the zone-boundary point k = (0, 0, 0.5) to the zone-boundary point k = (1, 0, 0). The least direct gap lies at the zone-boundary point k = (1, 0, 0). Here k is in the reciprocal axes of the conventional cell."]}, "run_times": {"relaxation_and_ground_state": ["The learned potential PET-MAD, first guess at the structure, which DFT may not use (7 atoms): 13 s on 4 vCPUs (AMD EPYC).", "r²SCAN single point, 3 runs (7 atoms): from 6 s (72 k-points, spin-polarised) to 8 s (288 k-points) on 4 vCPUs (AMD EPYC), summing to 20 s.", "r²SCAN relaxation, 4 runs (7 atoms): from 6 s (50 k-points, 5 steps) to 9 s (72 k-points, 5 steps) on 4 vCPUs, summing to 30 s.", "r²SCAN relaxation (7 atoms, 288 k-points, 2 steps): 5 s on 16 vCPUs (Intel Xeon).", "r²SCAN single point with band energies, 3 runs (7 atoms, 72 k-points): from 7 s (bands at 25 k-points) to 13 s (bands at 147 k-points) on 4 vCPUs (Intel Xeon), summing to 28 s.", "Together these used 7.4 vCPU-minutes."]}}